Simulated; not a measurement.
{"formula": "Sc12Co6Zn", "space_group": "Im-3", "property": "electric field gradients and quadrupole couplings", "method": {"name": "r²SCAN", "program": "dft", "known_error": "In our tests on 74 crystals, none a known magnet or with a U, 83 quadrupole couplings lay typically 10% from the measured ones, but small ones can be far off, and in four salts with nearly degenerate d orbitals Fe's Mössbauer splittings were mostly 1.6 to 3 times too large."}, "notes": ["The gradients are for atoms at rest. Vzz is the tensor's principal value of largest size. A coupling is the size of eQVzz/h, for the isotope's tabulated quadrupole moment Q (Stone, IAEA, INDC(NDS)-0833, 2021).", "The gradients are those of the magnetic state, whose order, uneven filling of the orbitals or slight distortion can give a site a gradient or an asymmetry that the structure's symmetry forbids. Where it makes a site's atoms differ, the largest is given. An NQR line leaves out the hyperfine field of that order, which would split it.", "The remaining notes are on the crystal's structure and ground state.", "r²SCAN puts the magnetic metals Cr, Fe and Co too low in energy beside many of their compounds, so one that has been made can seem unstable, most of all where that element is among its competing phases.", "r²SCAN can give a metal moments that are too large, or that the real one lacks, and can choose the wrong order."], "caution": "Some of these results are doubtful; see the notes after them.", "values": {"sites": {"Sc": {"Vzz_1e21_V_per_m2": 1.85, "asymmetry": 0.89, "Vzz_axis": "along ⟨100⟩", "isotope": "45Sc", "quadrupole_coupling_size_MHz": 9.85, "highest_NQR_line_MHz": 1.93}, "Co": {"Vzz_1e21_V_per_m2": 4.64, "asymmetry": 0.71, "isotope": "59Co", "quadrupole_coupling_size_MHz": 47.1, "highest_NQR_line_MHz": 9.56}, "Zn": {"Vzz_1e21_V_per_m2": 0.0}}}, "structure": {"cell": {"a": 8.937}, "sites": [["Sc", "24g", 0, 0.1935, 0.2942], ["Co", "12e", 0.1201, 0, 0.5], ["Zn", "2a", 0, 0, 0]], "relaxed_in": "r²SCAN", "starting_structure": "a calculated one from the Alexandria database"}, "ground_state": {"method": "r²SCAN", "program": "dft", "energy_above_hull_meV_per_atom": 77, "magnetic_order": "ferrimagnetic"}, "notes_on_the_results": {"notes": ["At Co, a coarser mesh of k-points may change the gradient by up to a quarter, or by 0.04 × 10²¹ V/m² where it is small.", "Where the asymmetry is near 1, Vzz's sign and axis say little."]}, "run_times": {"this_property": ["r²SCAN single point with electric field gradients, 2 runs (19 atoms, spin-polarised): 73 s (256 k-points) and 2.0 min (500 k-points) on 16 vCPUs (Intel Xeon)."]}}